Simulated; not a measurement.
{"formula": "CuAsO4", "space_group": "C2/m", "property": "relaxed structure and formation energy", "method": {"name": "r²SCAN+rVV10", "program": "dft", "known_error": "On layered crystals in our tests, it missed measured formation enthalpies by 0.08 eV per atom and volumes by 1.9% on average. Its competing phases and elements may have used any of our builds. Put on one zero, their energies agreed within 0.13 meV per atom in nine of ten, but about one magnetic run in fifty ended in another state."}, "notes": ["A learned potential took the relaxation's first steps, and DFT finished it. No distortion of lower symmetry was looked for, except any that an order of spins or orbitals brings, so the crystal may be unstable against one.", "The hull is built from a list of measured and predicted phases of these elements, in the same method. Most of those were relaxed by a learned potential and then loosely by DFT, which in a few left the potential's cell as it was.", "In our tests the cohesive energies of 22 transition metals missed by 0.4 eV per atom on average, and a compound carries its elements' errors in proportion.", "A label such as O1 counts that element's sites, in the structure's order.", "The formation energy is relative to fcc Cu, grey As and O₂ molecules.", "In our tests on oxides and fluorides of Cu or Ag that is beyond divalent, the gap in r²SCAN+rVV10 was typically 45 to 65% narrower than HSE06's, which may itself be too wide."], "structure": {"cell": {"a": 9.308, "b": 2.714, "c": 5.533, "beta": 89.29}, "sites": [["Cu", "2a", 0, 0, 0], ["As", "2d", 0, 0.5, 0.5], ["O", "4i", 0.1202, 0, 0.5816], ["O", "4i", 0.4219, 0, 0.8221]], "relaxed_in": "r²SCAN+rVV10", "before_relaxation": {"source": "a calculated one from the Alexandria database", "space_group": "C2/m", "cell": {"a": 10.415, "b": 2.76, "c": 5.712, "beta": 93.19}, "sites": [["Cu", "2a", 0, 0, 0], ["As", "2d", 0, 0.5, 0.5], ["O", "4i", 0.1122, 0, 0.5841], ["O", "4i", 0.4336, 0, 0.8124]]}}, "values": {"formation_energy_eV_per_atom": -0.944, "energy_above_hull_meV_per_atom": 129, "cohesive_energy_eV_per_atom": 4.04, "band_gap_eV": 0.82, "gap_is_direct": false, "least_direct_gap_eV": 1.22, "density_g_per_cm3": 4.81, "volume_Å3_per_atom": 11.65, "magnetic_order": "none", "dimensions_of_bonding": 2, "is_polar": false, "nearest_neighbours_Å": {"As–O": 1.82, "Cu–O": 1.83}, "neighbours": {"Cu": "6 O (4 at 1.83 and 2 at 2.56 Å) [CuO₄ square, angles 84 to 96°]", "As": "6 O (4 at 1.82 and 2 at 1.92 Å) [AsO₆ octahedron, angles 84 to 96°]", "O1": "2 As at 1.82 Å (96° apart) and 1 Cu at 2.56 Å", "O2": "2 Cu at 1.83 Å and 1 As at 1.92 Å"}, "shortest_distances_of_other_pairs_Å": {"Cu–Cu": 2.71}, "lowest_mixture_of_other_formulas": [{"formula": "Cu3(AsO4)2", "space_group": "P2_1/c", "share_of_atoms": 0.542, "formation_energy_eV_per_atom": -1.12, "structure_is_from": "the Materials Project"}, {"formula": "CuAs2O6", "space_group": "C2/m", "share_of_atoms": 0.375, "formation_energy_eV_per_atom": -1.227, "structure_is_from": "Alexandria"}, {"formula": "O2", "space_group": "C2/m", "share_of_atoms": 0.083, "formation_energy_eV_per_atom": -0.068, "structure_is_from": "the Materials Project"}], "energy_above_that_mixture_meV_per_atom": 129}, "notes_on_the_results": {"notes": ["Through its 6 O, Cu shares edges with 2 Cu and 4 As. Through its 6 O, As shares edges with 4 Cu and 2 As.", "The strongest bonds, judged by their lengths, form layers, and the shortest contact between those is O–O at 2.91 Å.", "Another structure of this formula, one built by analogy with a form of AuAsO₄, in space group C2/c, lies 50 meV per atom below the crystal. That structure has a formation energy of −0.994 eV per atom and 13.0 Å³ per atom, and is listed with 12 atoms in its primitive cell. On its own mesh of k-points, that structure's gap is 1.3 eV in r²SCAN+rVV10.", "No lower state came from starting with parallel or opposed spins.", "The band gap is indirect, from the zone-boundary point k = (1, 0, 0) to a point near k = (0, 0.27, 0.5). The least direct gap lies at a point near k = (0, 0.28, 0.5). Here k is in the reciprocal axes of the conventional cell."]}, "run_times": {"relaxation_and_ground_state": ["The learned potential PET-MAD, first guess at the structure, which DFT may not use (6 atoms): 20 s on 4 vCPUs (AMD EPYC).", "r²SCAN+rVV10 single point, 4 runs (6 atoms): from 6 s (192 k-points, light settings) to 11 s (640 k-points) on 4 vCPUs (AMD EPYC), summing to 32 s.", "r²SCAN+rVV10 single point (12 atoms, 96 k-points, spin-polarised, light settings): 6 s on 16 vCPUs (AMD EPYC).", "r²SCAN+rVV10 relaxation, 3 runs (6 atoms): from 5 s (540 k-points, 2 steps) to 7 s (288 k-points, 2 steps) on 16 vCPUs (AMD EPYC), summing to 19 s.", "r²SCAN+rVV10 single point with band energies (6 atoms, 384 k-points, bands at 452 k-points): 7 s on 16 vCPUs (AMD EPYC).", "r²SCAN+rVV10 single point with band energies (6 atoms, 384 k-points, bands at 14 k-points): 10 s on 4 vCPUs (AMD EPYC).", "Together these used 13 vCPU-minutes."]}}